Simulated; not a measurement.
{"formula": "Sr2Pt6GeSi", "space_group": "C2/m", "property": "electric field gradients and quadrupole couplings", "method": {"name": "r²SCAN", "program": "dft", "known_error": "These runs use's own PAW data, which differ from the ground state's."}, "notes": ["The gradients are for atoms at rest. Vzz is the tensor's principal value of largest size. A coupling is the size of eQVzz/h, for the isotope's tabulated quadrupole moment Q (Stone, IAEA, INDC(NDS)-0833, 2021). A site's number counts its element's sites in the structure's order.", "Spin–orbit coupling is left out, which can move the gradients at and beside Pt. In our tests it moved some heavy elements' by next to nothing, and Bi's in Bi₂Se₃ by over half."], "caution": "Some of these results are doubtful; see the notes after them.", "structure": {"cell": {"a": 12.022, "b": 5.602, "c": 8.044, "beta": 130.76}, "sites": [["Sr", "4i", 0.2541, 0, 0.8067], ["Pt", "4i", 0.2516, 0, 0.3649], ["Pt", "8j", 0.0262, 0.2491, 0.2835], ["Ge", "2a", 0, 0, 0], ["Si", "2d", 0, 0.5, 0.5]], "relaxed_in": "r²SCAN", "starting_structure": "a calculated one from the Alexandria database"}, "values": {"sites": {"Sr": {"Vzz_1e21_V_per_m2": 2.06, "asymmetry": 0.49, "isotope": "87Sr", "quadrupole_coupling_size_MHz": 15.2, "highest_NQR_line_MHz": 2.48}, "Pt1": {"Vzz_1e21_V_per_m2": -20.9, "asymmetry": 0.03, "Vzz_axis": "at 21° to its shortest bond (to Si)"}, "Pt2": {"Vzz_1e21_V_per_m2": -22.9, "asymmetry": 0.25, "Vzz_axis": "at 33° to its shortest bond (to Si)"}, "Ge": {"Vzz_1e21_V_per_m2": -9.97, "asymmetry": 0.22, "isotope": "73Ge", "quadrupole_coupling_size_MHz": 47.2, "highest_NQR_line_MHz": 7.84}, "Si": {"Vzz_1e21_V_per_m2": -3.78, "asymmetry": 0.03}}}, "ground_state": {"method": "r²SCAN", "program": "dft", "energy_above_hull_meV_per_atom": 64, "magnetic_order": "none"}, "notes_on_the_results": {"notes": ["By Löwdin's projections in the DFT code, Pt1's d orbitals hold 9.07 electrons, and dxy + dx²−y² − (dxz + dyz)/2 − dz² is +0.25, with z along the axis of Vzz; Pt2's d orbitals hold 9.09 electrons, and dxy + dx²−y² − (dxz + dyz)/2 − dz² is +0.19, with z along the axis of Vzz. These counts move charge from anions to cations, so they compare only between sites with like neighbours, and to about 0.03 electron. A positive imbalance makes Vzz more positive, but uneven p orbitals, which aren't counted, often outweigh it.", "The gradient at Pt1 and Pt2 is what is left of large parts that cancel.", "At Sr, Ge and Si, a coarser mesh of k-points may change the gradient by up to a quarter, or by 0.04 × 10²¹ V/m² where it is small.", "We haven't compared a gradient at Pt1 and Pt2 with measurement, so the known error doesn't cover it."]}, "run_times": {"this_property": ["r²SCAN single point with electric field gradients (10 atoms, 2,025 k-points): 72 s on 16 vCPUs (Intel Xeon).", "r²SCAN single point with electric field gradients on a coarser k-mesh as a check (10 atoms, 1,008 k-points): 2.2 min on 4 vCPUs (Intel Xeon).", "r²SCAN single point (10 atoms, 486 k-points): 18 s on 16 vCPUs (AMD EPYC).", "Together these used 33 vCPU-minutes."]}}